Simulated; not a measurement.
{"formula": "AgBi2ScS5", "space_group": "Cmc2_1", "property": "refractive index and optical absorption", "method": {"name": "r²SCAN by independent particles, moved to HSE06's gap, without excitons, local fields, phonons or spin–orbit coupling", "program": "dft", "known_error": "In our tests on 54 crystals with direct gaps over 1.2 eV, it missed the refractive index measured below the gap by 3% on average, while Abbe numbers were about a quarter too high, and absorption near the edge was often only half the measured."}, "notes": ["If p, d or f levels of Bi form a band edge, spin–orbit coupling mixes them, which can brighten a weak or forbidden transition, though not one that parity forbids, and can shrink the spread between polarisations.", "The onsets share the error of HSE06's gap. In our tests on 56 compounds of Tl, Pb or Bi, HSE06 without spin–orbit coupling missed the measured gap by 0.5 eV on average, and was usually too wide.", "The remaining notes are on the crystal's structure and ground state.", "r²SCAN puts Cu's and Ag's filled d levels too high, so such a compound's gap is typically 0.6 to 1.1 eV too narrow, and can close.", "With spin–orbit coupling a gap in r²SCAN is usually too narrow, so it needn't be nearer the real one than the gap without."], "caution": "Some of these results are doubtful; see the notes after them.", "values": {"refractive_index_at_long_wavelengths": 3.07, "electronic_permittivity": 9.41, "refractive_index_at_589_nm": 3.66, "refractive_index_at_589_nm_by_polarisation": {"along a": 3.55, "along b": 3.97, "along c": 3.42}, "birefringence_at_long_wavelengths": 0.339, "birefringence_at_589_nm": 0.547, "abbe_number": null, "onset_of_direct_absorption_at_1_per_μm_eV": 2.11, "onset_above_band_gap_eV": 0.48, "onset_of_direct_absorption_at_10_per_μm_eV": 2.51, "direct_absorption_at_589_nm_per_μm": 0.94, "efficiency_of_an_ideal_solar_cell_0.5_μm_thick_by_direct_absorption_percent": 16.0}, "structure": {"cell": {"a": 3.892, "b": 16.383, "c": 13.454}, "sites": [["Ag", "4a", 0, 0.0633, 0], ["Bi", "4a", 0, 0.3775, 0.1939], ["Bi", "4a", 0, 0.3945, 0.7905], ["Sc", "4a", 0, 0.2858, 0.4385], ["S", "4a", 0, 0.0089, 0.6615], ["S", "4a", 0, 0.126, 0.4204], ["S", "4a", 0, 0.2152, 0.058], ["S", "4a", 0, 0.2287, 0.795], ["S", "4a", 0, 0.4371, 0.3769]], "relaxed_in": "r²SCAN", "starting_structure": "a calculated one from the Alexandria database"}, "ground_state": {"method": "r²SCAN", "program": "dft", "energy_above_hull_meV_per_atom": 68, "magnetic_order": "none"}, "notes_on_the_results": {"notes": ["Every transition is moved up by 0.49 eV, which makes the least direct gap 1.64 eV, as in HSE06. That is also its band gap.", "The transition across r²SCAN's least direct gap, at Γ, is forbidden or nearly so: its Kane energy 2|p|²/m is under 0.01 eV. The first transition at that point whose mean Kane energy is 1 eV or more lies 0.75 eV higher.", "Direct absorption that is under 1 per μm, but can still matter in a thick piece, begins at the least direct gap of 1.64 eV.", "Some polarisation reaches 1 per μm at 2.02 eV, and at 2.14 eV all of them do, a spread of 0.12 eV. By axis, it is first reached at 2.02 eV along a, 2.14 eV along b and 2.12 eV along c. In between, the strongest absorption falls back to 1.3 per μm, at 2.14 eV.", "Up to 9 eV, the mean ε₂, smoothed by 0.1 eV, has a peak of 16 at 3.9 eV.", "Light of 589 nm lies above the direct gap, so the index there is the real part of a complex one, which we haven't tested and which can change fast with the wavelength. The mean index rises by 0.6756 from 656 to 486 nm, for an Abbe number of 3.9, which doesn't count, since the crystal absorbs at or near those wavelengths.", "Sunlight (AM1.5G) offers 24.4 mA/cm² above the band gap of 1.64 eV, of which a film 500 nm thick on a mirror, with no reflection at its front, absorbs 13.1. With only the radiative loss of a perfect absorber with that gap, a film's efficiency would be 16.0%.", "Spin–orbit coupling, which is left out, narrows the least direct gap by 0.41 eV, and may move the onsets by as much. The absorption at 589 nm could then be much stronger. A solar cell's efficiency could be far from this one."]}, "run_times": {"this_property": ["HSE06 single point with band energies (18 atoms, 40 k-points, bands at 2 k-points): 31 s on 32 vCPUs (AMD EPYC).", "r²SCAN single point with independent-particle optics (18 atoms, 81 k-points, 179 bands, k·p interpolation between the k-points): 2.1 min on 4 vCPUs (Intel Xeon).", "r²SCAN single point with independent-particle optics (18 atoms, 81 k-points, 1 k-point for the optics, 37 empty bands): 61 s on 4 vCPUs (Intel Xeon).", "Together these used 29 vCPU-minutes."]}}